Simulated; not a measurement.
{"formula": "MgO", "space_group": "Fm-3m", "property": "point defect", "of": {"defect": "Li on Mg's site"}, "method": {"name": "DD-RSH-CAM supercell at one k-point, with the atoms relaxed from where r²SCAN left them after a search in PBEsol (or, for a state with two separate holes, where PBEsol+U then moved them), and corrected for its size, with r²SCAN's changes of energy in a larger supercell of 160 atoms", "program": "VASP 6.6.1, with our DFT code for the band gap and the permittivities, and pydefect 0.10.1 for the correction", "known_error": "Four deep acceptors' levels were 0.4 to 1.2 eV deeper than measured; those tests had no larger supercell and no relaxation in the hybrid. No level for a second hole on a separate O was checked against measurement."}, "notes": ["Charges from +1 to −1 were calculated, in a supercell of 78 atoms whose images lie 9.9 Å apart. There, at one mean-value k-point, away from Γ, VASP relaxed seven defect structures with PBEsol, and then, with r²SCAN, the best at each charge that the defect held. A relaxation stops, often at its first step in the second functional, once it is predicted to gain under 4 meV more in the first or 8 meV in the second, and that gain is counted. One that runs out of steps may have up to 50 meV left. The size correction (after Kumagai and Oba) uses a static permittivity of 9.8.", "In our tests on nine oxides of Zn, Cd or main-group metals, DD-RSH-CAM's gap was always wider than the measured one, by 0.7 eV on average. So this gap may be too wide, and levels may lie nearer one edge or both than is given.", "The remaining notes are on the crystal's structure and ground state.", "The gap in r²SCAN is typically 20 to 30% too narrow, by our tests."], "caution": "The crystal's structure or ground state is in some doubt; see the notes after the results.", "values": {"host_band_gap_eV": 8.57, "stable_charges": [1, 0, -1], "further_charges_may_be_stable": true, "transition_levels": [{"charges": "+1/0", "above_valence_band_eV": 1.49, "below_conduction_band_eV": 7.07}, {"charges": "0/-1", "above_valence_band_eV": 1.91, "below_conduction_band_eV": 6.66}], "capture_of_a_carrier": {"charge_before": 0, "captures": "electron", "zero_phonon_line_eV": 6.66, "relaxation_energy_eV": null, "mean_phonon_energy_meV": null, "huang_rhys_factor": null, "classical_barrier_to_nonradiative_capture_eV": null, "emission_peak_if_radiative_eV": null, "emission_width_at_300_K_eV": null}}, "measured": ["Measured on MgO (Fm-3m): defect level above the valence band 0.6 eV (for Li, acceptor on Mg site, hole release energy).", "Measured on MgO (Fm-3m): defect level above the valence band 0.69 eV (single crystal, for Li, acceptor, Li on Mg site, thermal activation energy, thermally stimulated depolarisation).", "Measured on MgO (Fm-3m): defect level above the valence band 0.69 eV (single crystal, for Li, acceptor, Li on Mg site, [Li]0 to [Li]- + hole, thermal activation energy of relaxation, thermally stimulated depolarization)."], "structure": {"cell": {"a": 4.204}, "sites": [["Mg", "4a", 0, 0, 0], ["O", "4b", 0.5, 0.5, 0.5]], "relaxed_in": "r²SCAN", "starting_structure": "a measured one from the Crystallography Open Database"}, "ground_state": {"method": "r²SCAN", "program": "our DFT code", "energy_above_hull_meV_per_atom": 0, "magnetic_order": "none"}, "notes_on_the_results": {"notes": ["VASP then relaxed the perfect cell and three of the defect's structures in DD-RSH-CAM, on the same lattice. The perfect cell's atoms hardly moved. The valence-band top is the perfect cell's highest level, moved by r²SCAN's step from its k-point to the true top, and the gap of 8.6 eV is DD-RSH-CAM's by our DFT code. DD-RSH-CAM's share of exact exchange falls from 100% at short range to 33% at long range, which is the inverse of the crystal's electronic permittivity, and is half way between at 0.3 Å.", "With r²SCAN, VASP also relaxed the states that are stable or nearly so in a larger supercell, of 160 atoms whose images lie 12.6 Å apart, and corrected them likewise. That changed their energies by +0.03 eV at 0 and −0.02 eV at −1. DD-RSH-CAM wasn't run in that cell, and its energies at those charges are given the same changes.", "At a charge of +1, DD-RSH-CAM was also run on a state with two holes on separate O atoms and parallel spins, which PBEsol and r²SCAN seldom keep. For its structure, VASP relaxed the state at a charge of 0 in PBEsol with a Hubbard U of 7 eV on O's 2p shell. It then started a second hole on each of two likely O atoms nearby, in turn, and kept the lowest result. The atoms' moves as that hole settled were added to the structure that the hybrid has at 0, and the hybrid relaxed them from there. No energy here includes the U. That state takes the same change from the larger supercell as the state at a charge of 0. With its holes 2.9 Å apart, and both 2.1 Å from the defect, it lies 0.51 eV below the search's own state at a charge of +1, and so is the one that counts. The search's state has no spin, and holds both holes in an O–O bond of 1.50 Å, a peroxide. The search may have missed a peroxide on another pair of O atoms that is lower than either state. That would put the second hole's level further above the valence-band top, and could leave the charge between the two levels unstable. The separate holes were calculated on no other pair of O atoms, nor with opposed spins, so a state with two holes may lie lower than any here. Nor was a third hole started on a further O, which might add a level.", "As the Fermi level rises through the gap, the defect's charge goes from +1 to 0, then −1. (+1/0) lies 1.49 eV above the valence-band top and 7.07 eV below the conduction-band bottom. (0/−1) lies 1.91 eV above the valence-band top and 6.66 eV below the conduction-band bottom.", "Counting from the valence-band top, the study from r²SCAN's energies, in HSE06's gap of 6.5 eV, has (0/−1) at 1.22 eV. That puts (0/−1) 5.33 eV below HSE06's conduction-band bottom. That study's energy at a charge of 0 isn't plain r²SCAN's, whose self-interaction tends to spread a carrier. The trapped hole's energy is taken from its orbital, as calculated in the same structure without that carrier.", "At a charge of −1, it has 6 O at 2.17 Å, where Mg had 6 O at 2.10 Å. At a charge of 0, with one unpaired electron and 81% of the atoms' spin on one O, it has 6 O at 1.94 to 2.32 Å, where Mg had 6 O at 2.10 Å. At a charge of +1, with two unpaired electrons and 82% of the atoms' spin on two O, it has 4 O at 1.91 to 2.15 Å, where Mg had 6 O at 2.10 Å, and lies 0.4 Å off the site.", "The defect's own relaxation in DD-RSH-CAM gained 0.01 eV at +1, 0.06 eV at 0 and 0.01 eV at −1. With self-interaction taken out, the study in r²SCAN traps a hole 1.22 eV from the valence-band top, at a charge of 0. Methods can differ by half an eV or more on such a carrier, even on one structure.", "At a charge of 0 the defect can capture an electron from the conduction-band bottom, which frees 6.66 eV. The energy that the atoms then give to phonons is too sensitive to the small forces that were left on the initial structure, so it isn't given, and nor is what follows from it. Any error in DD-RSH-CAM's gap passes into these energies. This hybrid's light wasn't checked against measurement.", "Except in the state with two separate holes, each charge's spin was chosen in PBEsol, at a k-point that splits degenerate levels, so a higher one may be the true one. Only the nearest neighbours are listed, so longer bonds may be left out.", "The remaining notes are on the crystal's structure and ground state.", "Learned potentials relaxed some other structures of this formula and put them higher, and DFT didn't calculate them, so one may still be lower."]}, "run_times": {"this_property": ["Our DFT code, r²SCAN DFPT permittivity and Born charges with their ground state (2 atoms, 8×8×8 k-mesh, 8×8×8 k-mesh for the density and further k-points of its own for the field's response): 7 s on 4 vCPUs (Intel Xeon).", "Our DFT code, RPA@r²SCAN dielectric matrix at one q-point with its ground state (2 atoms, 3×3×3 k-mesh, 167 empty bands, 150 eV screening cutoff): 1 s on 4 vCPUs (Intel Xeon).", "Our DFT code, DD-RSH-CAM single point (2 atoms, 7×7×7 k-mesh): 2 s on 16 vCPUs (Intel Xeon).", "Our DFT code, r²SCAN single point (2 atoms, 8×8×8 k-mesh): 4 s on 4 vCPUs (Intel Xeon).", "Our DFT code, HSE06 single point (2 atoms, 7×7×7 k-mesh): 2 s on 16 vCPUs (Intel Xeon).", "Our DFT code, r²SCAN single point with band energies (2 atoms, 10×10×10 k-mesh, bands at 4 k-points): 6 s on 4 vCPUs (Intel Xeon).", "Our DFT code, r²SCAN DFPT Γ-point phonons, permittivity and Born charges with their ground state (2 atoms, 8×8×8 k-mesh, 8×8×8 k-mesh for the density and further k-points of its own for the field's response): 7 s on 4 vCPUs (Intel Xeon).", "pydefect, finite-size charge corrections, 17 runs: 2 to 3 s each on 4 vCPUs (AMD EPYC), summing to 38 s.", "pydefect, finite-size charge corrections, 2 runs: 2 to 3 s each on 16 vCPUs (AMD EPYC).", "Its runs, timed or not, include those on the perfect crystal, and the semilocal search for the defect's structures."]}}